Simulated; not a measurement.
{"material": "amorphous Al₂SiO₅", "defect": "electrons trapped by the film itself, singly and as a closed-shell pair", "method": "These results are calculated by density functional theory, in the hybrid HSE06 unless a key names another functional. The film is modelled by 6 periodic cells, with no surface, which were chosen from 8 for a low energy, a wide gap and few dangling bonds. First the learned potential PET-MAD-S 1.6 quenched them from the melt at about 70 K/ps, with springs to keep hot anions from pairing. r²SCAN then aged each by keeping whichever of over 100 local disturbances lowered it, and r²SCAN+rVV10 relaxed it to zero stress. Plain r²SCAN then relaxed its atoms once more. Each site is one cell, with the deepest trap that was found in it at each charge. A pair can lie elsewhere than a single carrier, or switch several bonds, so U needn't be one trap's. Our plane-wave PAW DFT code relaxed each charge at fixed volume and spin, first in r²SCAN (500 eV) from distorted starts and from the neighbouring charges' structures, and then in HSE06 (450 eV) from the best of those, at the k-point (¼, ¼, ¼), with Γ too for the band edges. Spin–orbit coupling and zero-point motion are left out. Charged cells have Kumagai and Oba's correction, and vertical levels that of Gake et al., both in our own code, with the film's dielectric constants from perturbation theory in r²SCAN, at Γ in one to three of its cells.", "known_error": "In our tests, mostly on vacancies, H and main-group guests in oxides and nitrides, a site's thermodynamic level in HSE06 moved by 0.05 eV in VASP at the same structures (root mean square), by 0.2 in a cell four times as large, and by 0.2 with 60% more starts, which moved a mean of six sites by 0.1. Most hardly moved, and a few by 1 eV or more. Those starts moved HSE06's vertical levels by 0.4 eV, and formation energies in both HSE06 and r²SCAN by 0.2, apart from two sites in Si₃N₄. Where we compared them, HSE06's gaps of such cells lay from about 1.5 eV under measured ones (SiO₂ and AlN) to about 1 over (Nb₂O₅), so whether a level near an edge is in a real film's gap isn't settled.", "check_against_measurements": "In HSE06, eleven vertical levels in amorphous oxides were 0.9 eV from measured absorption, photoemission and detrapping energies (root mean square), which misses our bar of 0.6, though an absorption also has the attraction that these leave out. The error in a change was 1.2 eV, against 2.1 for predicting none. HSE06's thermodynamic levels in two silicate glasses failed against redox potentials in melts: under 80% of pairs were in order, and changes were worse than predicting none. A melt compensates each charge and these cells don't, and the errors follow the defect's charge, by about 1 eV for each unit.", "warnings": ["Some of these results are doubtful; see the notes after them."], "definitions": "A level is the Fermi level at which two relaxed charges are equal in energy, whatever barrier lies between them. A vertical level keeps the atoms of its first charge, and has no attraction between electron and hole. Each method's edges are its own highest filled and lowest empty levels of the same cell with nothing added. They can be tail states, and they and the film's own traps can lie on the miscoordinated atoms that a fast quench leaves. U is the level at which a charge gains an electron less that at which it loses one. A carrier counts as spread if under about half of it lies in a sphere of 15 atoms' volume. So small a cell can't hold a shallow, hydrogen-like state. A state with no unpaired electron is spin-restricted. Each method has its own state of each charge, which is the lowest that it found, except that one with a spread carrier has to be 0.7 eV lower to count. Charges that weren't tried can be lower, as the film itself can trap further carriers. A bond is any contact within 0.45 Å of the covalent radii's sum that no third atom bridges at over 80°. An atom's spin or share is that in its Voronoi cell.", "charges_tried": ["0", "−1", "−2"], "site": "4 of 6", "the_host_cells_atoms_by_number_of_bonds_in_r2scan": {"Al": {"4": 18, "5": 10}, "O": {"2": 32, "3": 38}, "Si": {"4": 14}}, "structure_before_relaxing_made_from_the_r2scan_host": {"lattice_angstrom": [[10.926, -0.213, -0.21], [-0.213, 11.129, -0.059], [-0.21, -0.06, 11.373]], "positions_angstrom": {"Al1": [10.0, 1.47, 10.23], "Al2": [3.69, 10.87, 7.32], "Al3": [9.95, 1.62, 2.02], "Al4": [9.82, 5.96, 1.42], "Al5": [5.88, 5.99, 9.34], "Al6": [1.77, 3.12, 2.97], "Al7": [2.98, 7.51, 5.76], "Al8": [1.18, 3.18, 8.48], "Al9": [6.6, 6.09, 1.2], "Al10": [0.77, 9.32, 4.86], "Al11": [3.62, 2.87, 5.67], "Al12": [2.98, 0.71, 4.6], "Al13": [1.22, 1.07, 0.78], "Al14": [10.4, 7.32, 9.22], "Al15": [5.35, 3.77, 0.96], "Al16": [4.93, 5.33, 3.99], "Al17": [-0.33, 4.64, 10.4], "Al18": [6.81, 1.08, 1.18], "Al19": [8.68, 5.69, 7.91], "Al20": [7.74, 8.17, 2.34], "Al21": [1.74, 6.27, 3.67], "Al22": [2.37, 0.58, 9.77], "Al23": [8.44, 3.48, 0.31], "Al24": [7.26, 8.4, 8.08], "Al25": [7.61, 3.24, 8.7], "Al26": [5.52, 8.25, 11.41], "Al27": [3.51, 3.66, 9.93], "Al28": [5.66, 2.2, 3.63], "O29": [5.34, 9.38, 4.23], "O30": [8.39, 2.62, 10.13], "O31": [2.82, 9.08, 6.75], "O32": [9.15, 1.38, 6.06], "O33": [2.52, 2.31, 9.28], "O34": [1.54, 7.72, 4.74], "O35": [0.38, 2.98, 6.96], "O36": [2.25, 2.08, 1.72], "O37": [2.45, 2.41, 4.42], "O38": [8.39, 6.2, 6.28], "O39": [10.24, 5.56, 8.85], "O40": [7.21, 1.9, 4.26], "O41": [5.42, 5.12, 2.27], "O42": [2.62, 6.77, 0.73], "O43": [5.22, 10.34, 6.67], "O44": [9.47, 3.7, 5.05], "O45": [3.12, 6.6, 7.2], "O46": [8.81, 3.63, 7.47], "O47": [6.91, 8.36, 6.22], "O48": [1.99, 10.75, 8.23], "O49": [2.98, 0.13, 0.08], "O50": [5.92, 7.44, 8.49], "O51": [1.88, 10.49, 4.3], "O52": [1.28, 4.69, 0.01], "O53": [6.09, 6.08, 5.01], "O54": [2.08, 4.69, 8.91], "O55": [3.59, 1.15, 6.25], "O56": [0.25, 9.55, 6.5], "O57": [8.29, 6.78, 1.36], "O58": [5.67, 6.51, 10.99], "O59": [0.54, 6.9, 2.2], "O60": [9.47, 4.91, 2.76], "O61": [1.68, 9.13, 0.89], "O62": [0.85, 8.37, 8.78], "O63": [3.99, 8.98, 11.11], "O64": [0.04, 0.26, 2.01], "O65": [6.2, 10.88, 2.12], "O66": [6.89, 9.19, 10.92], "O67": [9.0, 0.02, 10.45], "O68": [-0.01, 2.99, 3.23], "O69": [3.73, 9.89, 2.17], "O70": [4.34, 0.44, 9.05], "O71": [3.47, 6.31, 4.38], "O72": [5.65, 2.29, 1.85], "O73": [9.34, 0.54, 3.49], "O74": [4.63, 0.71, 3.82], "O75": [8.29, 2.04, 1.42], "O76": [6.45, 0.58, 10.73], "O77": [9.64, 4.75, 0.12], "O78": [10.66, 2.08, 0.48], "O79": [7.29, 4.99, 8.88], "O80": [7.94, 7.64, 3.97], "O81": [6.95, 4.37, 0.49], "O82": [-0.22, 7.35, 11.19], "O83": [8.76, 7.52, 8.55], "O84": [-0.18, 3.1, 9.56], "O85": [0.68, 0.74, 10.4], "O86": [4.88, 2.62, 10.56], "O87": [8.56, 9.61, 1.85], "O88": [3.31, 4.0, 6.83], "O89": [7.45, 10.6, 5.13], "O90": [3.81, 4.4, 0.23], "O91": [4.84, 3.52, 4.49], "O92": [6.32, 2.11, 8.43], "O93": [10.36, 9.16, 3.6], "O94": [4.47, 4.92, 8.95], "O95": [2.35, 4.79, 2.47], "O96": [0.8, 5.05, 4.48], "O97": [7.27, 10.08, 8.53], "O98": [6.11, 7.85, 1.74], "Si99": [10.36, 4.15, 3.81], "Si100": [7.41, 10.44, 10.08], "Si101": [6.18, 9.73, 5.6], "Si102": [4.96, 10.42, 3.03], "Si103": [5.49, 1.43, 9.61], "Si104": [7.39, 6.96, 5.29], "Si105": [1.37, 9.35, 7.61], "Si106": [8.31, 0.87, 4.78], "Si107": [9.75, 2.86, 6.38], "Si108": [3.23, 5.19, 7.86], "Si109": [9.76, 10.24, 2.66], "Si110": [2.5, 5.15, 0.87], "Si111": [3.16, 9.81, 0.66], "Si112": [1.21, 7.61, 0.85]}}, "gap_in_hse06_ev": 5.76, "gap_in_r2scan_ev": 4.61, "levels": [{"charges": "0/−1", "above_valence_edge_in_hse06_ev": 5.59, "below_conduction_edge_in_hse06_ev": 0.17, "above_valence_edge_in_r2scan_ev": 4.65}, {"charges": "−1/−2", "above_valence_edge_in_hse06_ev": 4.98, "below_conduction_edge_in_hse06_ev": 0.78, "above_valence_edge_in_r2scan_ev": 4.22}, {"charges": "0/−2", "above_valence_edge_in_hse06_ev": 5.28, "below_conduction_edge_in_hse06_ev": 0.47, "above_valence_edge_in_r2scan_ev": 4.44}], "vertical_levels": [{"from_charge": "−1", "to_charge": "0", "above_valence_edge_in_hse06_ev": 3.8, "below_conduction_edge_in_hse06_ev": 1.96}, {"from_charge": "−2", "to_charge": "−1", "above_valence_edge_in_hse06_ev": 2.14, "below_conduction_edge_in_hse06_ev": 3.62}], "u_by_charge_in_hse06_ev": {"−1": -0.6}, "states_in_hse06": [{"charge": "0", "unpaired_electrons": 0, "lowest_of_the_charges_tried_at_fermi_levels": "below 5.28 eV", "unpaired_electrons_tried_in_either_method": [0], "starts": {"HSE06": 1, "r²SCAN": 3}, "largest_force_ev_per_angstrom": 0.016}, {"charge": "−1", "unpaired_electrons": 1, "carriers": "bound", "correction_included_in_hse06_ev": 0.28, "atoms_with_most_spin": [{"atom": "Al7", "spin": 0.57, "bonds": "O at 1.77, O at 1.85, O at 2.01, O at 2.10 Å"}], "other_minima": [{"uncorrected_energy_over_this_in_hse06_ev": 0.38, "unpaired_electrons": 1}, {"uncorrected_energy_over_this_in_hse06_ev": 0.79, "unpaired_electrons": 1}], "unpaired_electrons_tried_in_either_method": [1], "starts": {"HSE06": 6, "r²SCAN": 12}, "largest_force_ev_per_angstrom": 0.025, "relaxed_positions_of_atoms_that_moved_over_0.15_angstrom": {"Al7": [3.3, 7.63, 5.74], "O29": [5.5, 9.43, 4.1], "O31": [2.83, 9.18, 6.93], "O34": [1.74, 7.74, 4.74], "O48": [1.86, 10.88, 8.21], "O53": [6.18, 5.97, 4.97], "O71": [3.49, 6.08, 4.34]}}, {"charge": "−2", "unpaired_electrons": 0, "carriers": "bound", "lowest_of_the_charges_tried_at_fermi_levels": "above 5.28 eV", "correction_included_in_hse06_ev": 0.91, "shortest_new_or_shortened_unbridged_contacts_between_the_films_cations": ["Al15–Al28 at 2.54 Å"], "trapped_pairs": [{"what": "a pair of electrons", "mainly_on": [{"atom": "Al28", "share": 0.34, "bonds": "O at 1.74, O at 1.87, O at 1.92, Al at 2.54 Å"}, {"atom": "Al15", "share": 0.27, "bonds": "O at 1.85, O at 1.86, O at 1.89, O at 1.95, Al at 2.54 Å"}]}], "unpaired_electrons_tried_in_either_method": [0], "starts": {"HSE06": 1, "r²SCAN": 17}, "largest_force_ev_per_angstrom": 0.034, "relaxed_positions_of_atoms_that_moved_over_0.15_angstrom": {"Al2": [3.61, 10.72, 7.16], "Al3": [9.65, 1.67, 2.02], "Al4": [9.91, 6.01, 1.25], "Al6": [1.7, 3.26, 3.09], "Al7": [2.86, 7.43, 5.9], "Al8": [1.4, 3.19, 8.5], "Al11": [3.43, 2.85, 5.83], "Al13": [0.95, 1.24, 0.96], "Al14": [10.3, 7.27, 9.33], "Al15": [5.42, 3.69, 1.48], "Al17": [-0.17, 4.57, 10.36], "Al18": [6.59, 1.21, 0.61], "Al22": [2.31, 0.62, 9.91], "Al24": [7.24, 8.24, 7.94], "Al25": [7.48, 3.12, 8.57], "Al26": [5.72, 8.25, 11.34], "Al27": [4.22, 3.17, 10.23], "Al28": [5.56, 2.43, 3.68], "O29": [5.77, 9.59, 3.86], "O31": [2.7, 8.96, 6.95], "O32": [9.28, 1.55, 5.94], "O33": [2.73, 2.32, 9.53], "O34": [1.4, 7.64, 4.88], "O36": [2.09, 2.08, 1.89], "O40": [7.05, 2.0, 4.47], "O41": [5.44, 5.34, 2.4], "O42": [2.69, 6.66, 0.54], "O43": [4.94, 10.03, 6.25], "O44": [9.62, 3.97, 5.14], "O45": [3.15, 6.36, 7.19], "O49": [3.32, 0.07, -0.06], "O50": [5.88, 7.32, 8.33], "O51": [1.99, 10.39, 4.45], "O52": [1.29, 4.56, 0.18], "O54": [1.73, 4.88, 8.97], "O58": [5.83, 6.52, 10.92], "O59": [0.76, 6.97, 2.23], "O60": [9.66, 5.13, 2.75], "O61": [1.83, 9.08, 0.7], "O62": [0.72, 8.42, 8.94], "O63": [4.15, 8.88, 11.06], "O64": [-0.16, 0.34, 2.1], "O65": [6.03, 11.14, 1.71], "O66": [7.09, 9.16, 10.82], "O67": [9.13, -0.06, 10.12], "O68": [-0.21, 2.99, 3.22], "O70": [4.66, 0.26, 8.59], "O72": [5.32, 2.33, 0.23], "O73": [9.07, 0.62, 3.5], "O75": [8.06, 2.06, 1.26], "O76": [6.6, 0.46, 10.28], "O78": [10.43, 2.09, 0.48], "O80": [8.01, 7.45, 3.94], "O81": [6.95, 4.39, 0.68], "O82": [-0.23, 7.26, 11.33], "O84": [-0.04, 3.0, 9.56], "O85": [0.71, 0.75, 10.64], "O86": [5.6, 2.7, 9.18], "O87": [8.51, 9.59, 1.99], "O88": [2.99, 3.71, 7.24], "O89": [7.46, 10.74, 5.41], "O90": [3.99, 4.3, 0.31], "O91": [4.67, 3.64, 4.8], "O92": [7.12, 1.52, 7.82], "O93": [10.31, 9.39, 3.82], "O94": [4.33, 4.91, 9.15], "O95": [2.53, 4.82, 2.45], "O96": [1.0, 4.84, 4.28], "O97": [7.25, 9.92, 8.34], "Si100": [7.53, 10.35, 9.86], "Si101": [6.23, 9.72, 5.43], "Si102": [5.03, 10.59, 2.81], "Si103": [5.95, 1.13, 8.84], "Si105": [1.28, 9.38, 7.79], "Si106": [8.19, 1.0, 4.9], "Si107": [9.84, 2.99, 6.41], "Si108": [3.07, 5.1, 8.12], "Si109": [9.61, 10.34, 2.81], "Si110": [2.65, 5.04, 0.82], "Si111": [3.32, 9.77, 0.55], "Si112": [1.36, 7.56, 0.81]}}], "notes_on_the_results": {"warnings": ["HSE06 often shares a hole between two O in silica, as at five of our six sites of Al there, where spin resonance finds it on one."]}}